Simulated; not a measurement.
{"formula": "LaPdSn", "space_group": "P-62m", "property": "orbital make-up of the electronic states", "method": {"name": "r²SCAN, with Löwdin's projections of the states", "program": "our DFT code", "known_error": "In our tests on 61 crystals, our DFT code and VASP agreed within 0.05 eV on a centre and 1 point on a share nine times in ten, but another choice of orbitals often changes a share by 10 to 60% of itself, and typically moves a centre by 0.1 eV, or by 0.3 for an early metal's d and 0.7 for a metal's p."}, "notes": ["Our DFT code projects the states on free atoms' orbitals, made orthogonal by Löwdin's method, and our own script averages over energy, so counts and shares are approximate.", "A shell's centre is the mean energy of the middle 80% of its filled states, over all its element's atoms, and its marks are the means around their 10% and 90% points. Its count includes its share of the bonds, so a formally empty shell has one too.", "Energies are from the Fermi level, and states are counted down to −12 eV, or −17 for La 5d, Sn 5s and Sn 5p. A shell may have gaps between its marks, so its centre is a mean and needn't be a level. Weight in a distant band can pull a mark far out, and the centre too.", "Densities of states are of both spins, and are converged to about 5%, except beside narrow peaks and in dips. Those at the Fermi level are averaged over about 0.1 eV, so beside a steep edge they take in its tail.", "The rest of the states lies in shells that aren't named, such as most elements' outer s, or in no orbital, as between the atoms. Most metals' empty p shells aren't projected on, so their neighbours' counts and shares take in part of that weight.", "The d shell of La is wide enough to take in part of the neighbours' states, so its weight in the filled states and at the Fermi level can be too high.", "The f shell of La is empty in the free atom, so its count is mixed in from other states, and its weight in the filled states and at the Fermi level depends much on the projection.", "These states are calculated without spin–orbit coupling, which would split Sn 5p."], "structure": {"cell": {"a": 7.7, "c": 4.212}, "sites": [["La", "3f", 0.4152, 0, 0], ["Pd", "1a", 0, 0, 0], ["Pd", "2d", "1/3", "2/3", 0.5], ["Sn", "3g", 0.7536, 0, 0.5]], "relaxed_in": "r²SCAN", "starting_structure": "a calculated one from the Materials Project"}, "values": {"filled_shells": {"La 5d": {"electrons_per_atom": 2.1, "centre_eV": -2.51, "lower_mark_eV": -6.0, "upper_mark_eV": -0.6}, "La 4f": {"electrons_per_atom": 0.2, "centre_eV": -2.05, "lower_mark_eV": -4.2, "upper_mark_eV": -0.5}, "Pd 4d": {"electrons_per_atom": 9.2, "centre_eV": -3.56, "lower_mark_eV": -4.3, "upper_mark_eV": -2.5}, "Sn 5s": {"electrons_per_atom": 1.4, "centre_eV": -7.63, "lower_mark_eV": -9.3, "upper_mark_eV": -3.5}, "Sn 5p": {"electrons_per_atom": 2.7, "centre_eV": -2.66, "lower_mark_eV": -5.0, "upper_mark_eV": -0.8}}, "states_at_the_fermi_level_per_eV_per_atom": 0.24, "mean_states_per_eV_per_atom_in_ranges_from_the_fermi_level": {"−1.5 to 0 eV": 0.49, "−0.3 to 0 eV": 0.23, "0 to 0.3 eV": 0.34, "0 to 1.5 eV": 0.66}, "shares_at_the_fermi_level_percent": {"La 5d": 42, "Sn 5p": 22, "Pd 4d": 13, "La 4f": 4, "Sn 5s": 4, "the rest": 15}, "states_at_the_fermi_level_per_eV_per_atom_of_its_element": {"La 5d": 0.31, "La 4f": 0.031, "Pd 4d": 0.092, "Sn 5s": 0.027, "Sn 5p": 0.16}}, "ground_state": {"method": "r²SCAN", "program": "our DFT code", "energy_above_hull_meV_per_atom": 0, "magnetic_order": "none"}, "notes_on_the_results": {"notes": ["Within 1.5 eV of the Fermi level the density of states, per eV and atom and averaged over about 0.1 eV, is highest (1.07) at the upper end of that range. Within 1.5 eV of the Fermi level it is lowest (0.23) at −0.15 eV."]}, "run_times": {"this_property": ["Our DFT code, r²SCAN single point with density of states (9 atoms, 324 k-points, 1,600-point k-mesh for the density of states): 18 s on 16 vCPUs (AMD EPYC)."]}}